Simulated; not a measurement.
{"formula": "Cs(H2SeO3)(HSeO3)", "space_group": "P1", "property": "band gap", "method": {"name": "HSE06, without phonons or spin–orbit coupling, but for the values that name the coupling", "program": "dft", "known_error": "In our tests on crystals other than halides to which it gave 4 to 6 eV, HSE06 missed 14 measured band gaps by 0.4 eV on average, nearly always too narrow, and 28 edges of absorption by as much, either way."}, "notes": ["Coordinates of k are in the reciprocal axes of the conventional cell."], "structure": {"cell": {"a": 5.893, "b": 6.561, "c": 9.268, "alpha": 92, "beta": 105.68, "gamma": 91.87}, "sites": [["Cs", "1a", 0, 0, 0], ["Cs", "1a", 0.2314, 0.5229, 0.3287], ["H", "1a", 0.3453, 0.0553, 0.4095], ["H", "1a", 0.5707, 0.7785, 0.6685], ["H", "1a", 0.5849, 0.2788, 0.1363], ["H", "1a", 0.6539, 0.7722, 0.2026], ["H", "1a", 0.6355, 0.2954, 0.6484], ["H", "1a", 0.8965, 0.4723, 0.928], ["Se", "1a", 0.3104, 0.031, 0.6976], ["Se", "1a", 0.514, 0.516, 0.9473], ["Se", "1a", 0.728, 0.0353, 0.3848], ["Se", "1a", 0.9425, 0.5282, 0.6464], ["O", "1a", 0.0367, 0.4217, 0.8137], ["O", "1a", 0.2085, 0.1118, 0.5226], ["O", "1a", 0.3949, 0.7798, 0.6563], ["O", "1a", 0.4145, 0.024, 0.321], ["O", "1a", 0.4409, 0.3285, 0.0613], ["O", "1a", 0.4765, 0.7283, 0.0384], ["O", "1a", 0.5743, 0.152, 0.7636], ["O", "1a", 0.6699, 0.385, 0.5686], ["O", "1a", 0.7643, 0.7914, 0.3073], ["O", "1a", 0.7894, 0.1886, 0.2616], ["O", "1a", 0.826, 0.5047, 0.0157], ["O", "1a", 0.8452, 0.7538, 0.686]], "relaxed_in": "r²SCAN", "starting_structure": "a calculated one from the Materials Project"}, "values": {"band_gap_eV": 5.72, "gap_type": "direct", "valence_top_at": "zone-boundary point k = (0.5, 0, 0)", "conduction_bottom_at": "zone-boundary point k = (0.5, 0, 0)", "least_direct_gap_eV": 5.72, "band_gap_with_spin_orbit_eV": 5.71}, "measured": ["Measured on CsH3(SeO3)2 (P-1): optical gap 4.77 eV (single crystal, 293 K, optical absorption edge)."], "ground_state": {"method": "r²SCAN", "program": "dft", "energy_above_hull_meV_per_atom": 0, "band_gap_eV": 4.68, "magnetic_order": "none"}, "notes_on_the_results": {"notes": ["The gap with spin–orbit coupling is HSE06's, less the 0.01 eV that the coupling takes from the gap in r²SCAN on this structure."]}, "run_times": {"this_property": ["HSE06 single point with band energies (24 atoms, 18 k-points, bands at 6 k-points): 45 s on 16 vCPUs (Intel Xeon).", "r²SCAN+SOC single point with band energies (24 atoms, 32 k-points, with a search for the band edges over many further k-points): 55 s on 16 vCPUs (AMD EPYC).", "Together these used 27 vCPU-minutes.", "Of these, the runs added for a study of the band edges with spin–orbit coupling (methods run: r²SCAN+SOC) used 15 vCPU-minutes.", "A calculation may also rest on runs that weren't added for it."]}}